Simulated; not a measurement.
{"formula": "Li2MgNiF6", "space_group": "R3", "property": "effective masses", "method": {"name": "r²SCAN+U without spin–orbit coupling or phonons, as the bare bands' conductivity masses, averaged over each edge's carriers at 300 K", "program": "The DFT code and BoltzTraP2 26.3.1"}, "notes": ["A carrier's mass is the harmonic mean over directions.", "The distance to the next band is the least at one k-point, among the states within 0.1 eV of the edge.", "A density-of-states mass is that of one band with both spins which would hold as many carriers.", "The moments are held in their order, which a real crystal may have lost at 300 K. Another order, even of nearly the same energy, can halve or double a heavy mass.", "These masses can depend strongly on the U, and with the same U two codes differed by a quarter in one of our tests. Real carriers in such a crystal may hop as small polarons, which are left out.", "Coordinates of k are in the reciprocal axes of the conventional cell.", "The remaining notes are on the crystal's structure and ground state.", "In our tests on five chlorides and bromides, the gap in r²SCAN with a U was up to 1.5 eV too narrow. We have tested no fluoride, whose gap may be several eV too narrow.", "r²SCAN+U can choose the wrong magnetic order, or give one to a crystal that really has none."], "caution": "Some of these results are doubtful; see the notes after them.", "values": {"electron_mass_mₑ": 30, "electron_masses_by_direction_mₑ": {"in the ab plane": 40, "along c": 20}, "electron_density_of_states_mass_mₑ": 21, "effective_density_of_conduction_states_at_300_K_per_cm3": 2.4e+21, "conduction_bottom_at": "zone-boundary point k = (0, 0.5, 1)", "distance_to_the_next_conduction_band_of_its_spin_eV": 0.0, "distance_to_the_conduction_bottom_of_the_other_spin_eV": 1.22, "hole_mass_mₑ": 20, "hole_masses_by_direction_mₑ": {"in the ab plane": 25, "along c": 15}, "hole_density_of_states_mass_mₑ": 18, "effective_density_of_valence_states_at_300_K_per_cm3": 1.9e+21, "valence_top_at": "zone-boundary point k = (0, 0.5, 1)", "distance_to_the_next_valence_band_of_its_spin_eV": 0.0, "distance_to_the_valence_top_of_the_other_spin_eV": 0.24}, "structure": {"cell": {"a": 5.018, "c": 13.703}, "sites": [["Li", "3a", 0, 0, 0], ["Li", "3a", 0, 0, 0.4983], ["Mg", "3a", 0, 0, 0.2054], ["Ni", "3a", 0, 0, 0.7037], ["F", "9b", 0.0258, 0.6756, 0.2771], ["F", "9b", 0.0295, 0.3559, 0.7783]], "relaxed_in": "r²SCAN+U (U = 2.4 eV on Ni)", "starting_structure": "a calculated one from the Alexandria database"}, "ground_state": {"method": "r²SCAN+U", "program": "dft", "energy_above_hull_meV_per_atom": 13, "magnetic_order": "ferromagnetic", "kind_of_order_is_decided_in_this_method": false}, "notes_on_the_results": {"notes": ["The remaining notes are on the crystal's structure and ground state.", "The magnetic order is undecided, since the lowest states are too close to rank with confidence.", "The gap depends on the order: in r²SCAN+U and on the same k-points, another state, with opposed spins and no net moment, has a gap that is 0.10 eV wider."], "on_the_method": {"known_error": "We have no test on magnets or on bands as narrow as its electrons' and holes', whose masses depend strongly on the functional and the U, and whose real carriers often hop as small polarons."}}, "run_times": {"this_property": ["r²SCAN+U single point with band energies, 4 runs (10 atoms, 8×8×8 k-mesh, spin-polarised): from 13 s (bands at 90 k-points) to 63 s (bands at 320 k-points) on 16 vCPUs (Intel Xeon), summing to 2.2 min.", "BoltzTraP2, band interpolation and Boltzmann transport (10 atoms, 7 bands, 203 irreducible k-points): 8 s on 4 vCPUs (AMD EPYC).", "Together these used 36 vCPU-minutes."]}}